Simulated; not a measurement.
{"formula": "W2NiP3", "space_group": "C2/m", "property": "surface energy and work function", "of": {"face": "(1 0 0)", "terminations": ["half a plane of P, with 2 Ni at 0.23 Å beneath it as cut", "half a plane of P, with P at 1.29 Å and W2P at 1.93 Å beneath it as cut"]}, "method": {"name": "r²SCAN on a slab", "program": "dft", "known_error": "In our r²SCAN tests, work functions were 0.2 eV too low on average and up to 0.7 (37 faces of 16 crystals), and five elements' mean surface energies within 21% of measurement; compounds' are untested."}, "notes": ["The slab has no spin, so any moment that Ni would take up at the face is left out.", "The surface stress is rough: in our test on one face of a metal, it went from 0.8 to 1.9 N/m with the mesh and the thickness.", "The cut leaves half of one plane on each side, and a face that ends in a whole plane can have very different values.", "The slab's two sides differ, so its energy and stress are their means, and any pair of numbers is in the order of the terminations.", "The slab is bare and stoichiometric. A learned potential (PET-OMat) chose its cut and starting positions, from which r²SCAN relaxed it, with its middle held. A reconstruction may have been missed, and no other thickness was tried.", "The values leave out spin–orbit coupling."], "caution": "Some of these results are doubtful; see the notes after them.", "structure": {"cell": {"a": 12.579, "b": 3.268, "c": 8.471, "beta": 105.17}, "sites": [["W", "4i", 0.1747, 0, 0.8753], ["W", "4i", 0.3226, 0, 0.6314], ["Ni", "2a", 0, 0, 0], ["Ni", "2d", 0, 0.5, 0.5], ["P", "4i", 0.0193, 0, 0.3102], ["P", "4i", 0.3185, 0, 0.3448], ["P", "4i", 0.3746, 0, 0.9368]], "relaxed_in": "r²SCAN", "starting_structure": "a calculated one from the Materials Project", "slab": {"atoms": 48, "thickness_A": 12.1, "surface_cell": {"a": 6.54, "b": 8.47, "gamma": 90.0}}}, "values": {"mean_surface_energy_J_per_m2": 1.52, "work_function_eV": [5.11, 4.79], "mean_tensile_surface_stress_averaged_over_directions_N_per_m": 2.3, "outer_atoms_move_out_from_slab_middle_A": [{"P": 0.16}, {"P": -0.16}]}, "ground_state": {"method": "r²SCAN", "program": "dft", "energy_above_hull_meV_per_atom": 45, "magnetic_order": "none"}, "notes_on_the_results": {"notes": ["Relaxing moves Ni atoms by up to 1.1 Å, so the values are of a face that has rearranged, and may no longer end as it was cut.", "The cut breaks 16.3 Ni–P (2.24 to 2.57 Å), 9.0 W–P (2.52 to 2.53 Å) and 7.2 W–Ni (2.68 to 2.74 Å) bonds per nm², for the two new faces together.", "Another cut of this face gives 1.53 J/m², as the mean of its two sides.", "Another cut of this face gives 1.56 J/m²."]}, "run_times": {"this_property": ["The learned potential PET-OMat, first guess at the structure, which DFT may not use (12 atoms): 9 s on 4 vCPUs (AMD EPYC).", "The learned potential PET-OMat, screening and relaxations of candidate slabs, 3 runs (at most 112 atoms): from 77 s (1 face) to 8.4 min (15 faces) on 16 vCPUs (AMD EPYC), summing to 11 min.", "r²SCAN relaxation in a fixed cell, 7 runs (cell with vacuum): from 63 s (24 atoms, 72 k-points, 6 steps) to 2.3 min (48 atoms, 36 k-points, 7 steps) on 16 vCPUs (AMD EPYC), summing to 11 min.", "r²SCAN single point, 13 runs: from 28 s (12 atoms, 1,224 k-points) to 2.6 min (48 atoms, 81 k-points, cell with vacuum) on 16 vCPUs (AMD EPYC), summing to 18 min.", "Together these used 11 vCPU-hours.", "These runs were for 7 cuts of its faces together."]}}